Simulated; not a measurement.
{"formula": "CeIrSi3", "space_group": "I4mm", "property": "plasma frequency and Fermi velocity", "method": {"name": "r²SCAN", "program": "The DFT code and BoltzTraP2 26.3.1", "known_error": "In our tests on 28 metals, its plasma frequencies missed the measured ones by 13% in the median and were mostly too high, most of all in the magnets Fe and FeSn, at 1.7 and 2.6 times the measured."}, "notes": ["BoltzTraP2 interpolated the bands from 314 irreducible k-points. The sums over the Fermi surface are at 300 K, without spin–orbit coupling, averaged over magnetic domains. The plasma frequency is Drude's, unscreened. All electrons are taken to have one mean free path λ, which isn't calculated. Correlations that make electrons heavier are left out.", "These are the figures of the magnetic order that is given, and can change much with that order.", "Where Ce's 4f states lie at the Fermi level, their correlation can make the real velocity and plasma frequency far lower.", "The remaining notes are on the crystal's structure and ground state.", "r²SCAN leaves the 4f electron of trivalent Ce at the Fermi level, which can make an insulator a metal. A partly filled 4f shell has several states in r²SCAN, and a calculation can end in one that is up to 0.1 eV per atom above the lowest.", "r²SCAN can give a metal moments that are too large, or that the real one lacks, and can choose the wrong order."], "values": {"plasma_frequency_eV": 2.29, "rms_fermi_velocity_1e5_m_per_s": 3.38, "resistivity_times_mean_free_path_1e-16_ohm_m2": 34.1, "lowest_plasma_frequency_eV": 2.13, "highest_plasma_frequency_eV": 2.58, "resistivity_times_mean_free_path_along_best_axis_1e-16_ohm_m2": 27.9, "resistivity_times_mean_free_path_along_worst_axis_1e-16_ohm_m2": 38.4}, "structure": {"cell": {"a": 4.238, "c": 9.822}, "sites": [["Ce", "2a", 0, 0, 0], ["Ir", "2a", 0, 0, 0.3423], ["Si", "2a", 0, 0, 0.5828], ["Si", "4b", 0, 0.5, 0.2335]], "relaxed_in": "r²SCAN", "starting_structure": "a calculated one from the Materials Project"}, "ground_state": {"method": "r²SCAN", "program": "dft", "energy_above_hull_meV_per_atom": 0, "magnetic_order": "antiferromagnetic"}, "notes_on_the_results": {"notes": ["The plasma frequency is 2.13 eV in the ab plane and 2.58 along c, with a root mean square of 2.29.", "The resistivity times λ is 38.4 × 10⁻¹⁶ Ω m² in the ab plane and 27.9 along c, with a harmonic mean of 34.1."]}, "run_times": {"this_property": ["r²SCAN single point with band energies, 3 runs (10 atoms, 576 k-points, spin-polarised): from 2.0 min (bands at 134 k-points) to 2.4 min (bands at 320 k-points) on 16 vCPUs, summing to 6.6 min.", "BoltzTraP2, band interpolation and Boltzmann transport, 2 runs (10 atoms, 14 bands): 4 s (134 irreducible k-points) and 4 s (314 irreducible k-points) on 4 vCPUs (Intel Xeon).", "Together these used 1.8 vCPU-hours."]}}